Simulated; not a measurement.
{"formula": "ZrZn", "space_group": "Pm-3m", "property": "Seebeck coefficient against doping and temperature", "of": {"carriers": "electrons"}, "method": {"name": "Boltzmann equation at a constant relaxation time, on r²SCAN's bands with spin–orbit coupling", "program": "The DFT code and BoltzTraP2 26.3.1", "known_error": "In our tests on six undoped semimetals at 300 K, it had the wrong sign in four, and missed the measured coefficients by 9 to 177 μV/K. In later tests with the DFT code on ScAs and WSi₂, whose bands overlap by over 1 eV, it had the right signs, and missed their small coefficients by up to 7 μV/K. Our only test on a doped crystal whose bands overlap by over 0.1 eV in r²SCAN was Cu₃SbSe₄, which is really a semiconductor, and there it missed measured coefficients by up to 340 μV/K."}, "notes": ["BoltzTraP2 interpolated the bands from 653 k-points that symmetry leaves distinct, and misses further points near the edges by about 1 meV.", "Each mass is that of one parabolic band with as many electrons and the same conductivity or Seebeck coefficient. Those are of the electrons alone, and count the undoped crystal's own among them.", "While one sign of carrier conducts, the coefficient depends on how the relaxation time changes with energy, and not on its length. The second set of values has scattering in proportion to the density of states, which in doped crystals missed measurements by more, nearly always falling short, and sometimes had the wrong sign. Among undoped semimetals it had the measured sign in CoSi, NbP, NbAs, TaAs and ScAs, but on r²SCAN's bands not in Fe₂VAl.", "Doping only moves the Fermi level in the static crystal's bands, which is crude at 10²¹ per cm³. Phonon drag and polarons are left out, and whether the crystal can be so doped or so heated isn't calculated."], "caution": "Some of these results are doubtful; see the notes after them.", "values": {"net_doping_per_cm3": [1e+18, 1e+19, 1e+20, 1e+21], "seebeck_coefficient_microvolt_per_K": {"300 K": [19, 18, 11, -40], "600 K": [13, 13, 6, -50], "900 K": [5, 4, 0, -43]}, "seebeck_coefficient_with_scattering_by_density_of_states_microvolt_per_K": {"300 K": [-7, -7, -8, 0], "600 K": [-10, -10, -10, -1], "900 K": [-9, -9, -8, -1]}, "conductivity_over_relaxation_time_1e18_per_ohm_m_s": {"300 K": [72, 71, 70, 97], "600 K": [87, 87, 87, 100], "900 K": [110, 110, 110, 120]}, "undoped_seebeck_coefficient_microvolt_per_K": {"300 K": 19, "600 K": 14, "900 K": 5}, "undoped_seebeck_coefficient_with_scattering_by_density_of_states_microvolt_per_K": {"300 K": -7, "600 K": -10, "900 K": -9}, "undoped_conductivity_over_relaxation_time_1e18_per_ohm_m_s": {"300 K": 72, "600 K": 87, "900 K": 110}, "undoped_carriers_of_each_sign_per_cm3": {"300 K": 3.3e+20, "600 K": 4.7e+20, "900 K": 7.2e+20}, "fermi_level_above_the_conduction_band_bottom_eV": {"300 K": [0.38, 0.38, 0.39, 0.5], "600 K": [0.39, 0.39, 0.4, 0.49], "900 K": [0.39, 0.39, 0.4, 0.47]}, "conductivity_mass_in_electron_masses": {"300 K": [0.27, 0.27, 0.27, 0.3], "600 K": [0.29, 0.29, 0.29, 0.34], "900 K": [0.35, 0.35, 0.36, 0.41]}, "seebeck_mass_in_electron_masses": {"300 K": [0.93, 0.94, 1.0, 1.7], "600 K": [1.2, 1.2, 1.2, 1.6], "900 K": [1.4, 1.4, 1.4, 1.7]}, "highest_power_factor_over_relaxation_time_1e10_W_per_m_K2_s": {"300 K": 15, "600 K": 26, "900 K": 21}, "doping_at_that_power_factor_per_cm3": {"300 K": 1e+21, "600 K": 1e+21, "900 K": 1e+21}, "seebeck_coefficient_at_that_power_factor_microvolt_per_K": {"300 K": -40, "600 K": -50, "900 K": -43}, "overlap_of_these_bands_eV": 0.49}, "structure": {"cell": {"a": 3.323}, "sites": [["Zr", "1a", 0, 0, 0], ["Zn", "1b", 0.5, 0.5, 0.5]], "relaxed_in": "r²SCAN", "starting_structure": "a measured one from the Crystallography Open Database"}, "ground_state": {"method": "r²SCAN", "program": "dft", "energy_above_hull_meV_per_atom": 0, "magnetic_order": "none"}, "notes_on_the_results": {"notes": ["The undoped crystal's own electrons and holes change the coefficient by 10 μV/K or more up to 10²⁰ per cm³ at 300 K, up to 10²¹ at 600 K and up to 10²¹ at 900 K, and the second set's often at heavier doping and lower temperature too. Those values, of which some even have their sign reversed, hang on the overlap, and on giving electrons and holes the same relaxation time. HSE06 gives these bands no gap.", "The bands have an overlap of 0.49 eV, against an overlap of 0.56 eV without spin–orbit coupling. A narrow gap or an overlap can change much with the method, and these results with it.", "Within 0.3 eV of their bottom, the conduction bands have minima at M (3 valleys). Valleys with a barrier of under 15 meV between them count as one.", "If the real crystal has a gap, even HSE06 may leave it too narrow or closed, since the structure was relaxed without one, which can move the bonds that set it.", "The undoped values hang on the overlap, and the coefficient above all on the assumption that electrons and holes have the same relaxation time. At 300, 600 and 900 K the two sets disagree even in its sign, so the bands alone don't settle it.", "The highest power factor is sought among the dopings of 10¹⁷ to 10²¹ per cm³ that give the coefficient the carriers' own sign, and leave the Fermi level within 0.5 eV of the overlap. At 300, 600 and 900 K it is still rising at one of those limits. At 300, 600 and 900 K its coefficient is under 100 μV/K in size, so the carriers' own conduction of heat would leave a poor thermoelectric."]}, "run_times": {"this_property": ["r²SCAN+SOC single point with band energies, 4 runs (2 atoms, 1,372 k-points): from 6 s (bands at 128 k-points) to 11 s (bands at 255 k-points) on 4 vCPUs (AMD EPYC), summing to 35 s.", "BoltzTraP2, band interpolation and Boltzmann transport (2 atoms, 4 bands, 653 irreducible k-points): 89 s on 4 vCPUs (AMD EPYC).", "BoltzTraP2, band interpolation and search for valleys (2 atoms, 4 bands, 653 irreducible k-points): 80 s on 4 vCPUs (AMD EPYC).", "Together these used 14 vCPU-minutes."]}}